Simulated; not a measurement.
{"formula": "Lu3ScO6", "space_group": "R-3", "property": "point defect", "of": {"defect": "interstitial H"}, "method": {"name": "DD-RSH-CAM supercell at one k-point, with the atoms held where r²SCAN left them after a search in PBEsol, and corrected for its size", "program": "VASP 6.6.1, with our DFT code for the band gap and the permittivities, and pydefect 0.10.1 for the correction", "known_error": "Hydrogen's levels were 0.13 eV from measured ones on average in eight semiconductors, though in wide gaps it came out deep where a shallow state is also seen."}, "notes": ["Charges from +1 to −1 were calculated, in a supercell of 80 atoms whose images lie 10.8 Å apart. There, at one mean-value k-point, away from Γ, VASP relaxed twelve defect structures with PBEsol, and then, with r²SCAN, the best at each charge that the defect held. A relaxation stops, often at its first step in the second functional, once it is predicted to gain under 4 meV more in the first or 8 meV in the second, and that gain is counted. One that runs out of steps may have up to 50 meV left. The size correction (after Kumagai and Oba) uses a static permittivity of 11.4 to 13.1 by axis.", "Only its likeliest places were calculated, so a lower one may have been missed. Only the nearest neighbours are listed, so longer bonds may be left out.", "In our tests on nine oxides of Zn, Cd or main-group metals, DD-RSH-CAM's gap was always wider than the measured one, by 0.7 eV on average. So this gap may be too wide, and levels may lie nearer one edge or both than is given.", "The remaining notes are on the crystal's structure and ground state.", "The gap in r²SCAN is typically 20 to 30% too narrow, by our tests."], "values": {"host_band_gap_eV": 7.31, "stable_charges": [1, -1], "transition_levels": [{"charges": "+1/-1", "above_valence_band_eV": 4.75, "below_conduction_band_eV": 2.56}]}, "structure": {"cell": {"a": 9.266, "c": 10.786}, "sites": [["Lu", "18f", 0.0411, 0.2666, 0.2062], ["Sc", "3a", 0, 0, 0], ["Sc", "3b", 0, 0, 0.5], ["O", "18f", 0.0258, 0.2112, 0.4024], ["O", "18f", 0.0279, 0.1865, 0.8771]], "relaxed_in": "r²SCAN", "starting_structure": "a guess, made by putting other elements into another crystal's structure, and relaxing or resizing it with learned potentials"}, "ground_state": {"method": "r²SCAN", "program": "our DFT code", "energy_above_hull_meV_per_atom": 0, "magnetic_order": "none"}, "notes_on_the_results": {"notes": ["VASP then ran DD-RSH-CAM on three of the defect's structures and on the perfect cell, with the atoms held. Those are the states that were stable in r²SCAN or might become so, and the hybrid hasn't tested any other charge. The valence-band top is the perfect cell's highest level, moved by r²SCAN's step from its k-point to the true top, and the gap of 7.3 eV is DD-RSH-CAM's by our DFT code. DD-RSH-CAM's share of exact exchange falls from 100% at short range to 25% at long range, which is the inverse of the crystal's electronic permittivity, and is half way between at 0.3 Å.", "As the Fermi level rises through the gap, the defect's charge goes from +1 to −1. (+1/−1) lies 4.75 eV above the valence-band top and 2.56 eV below the conduction-band bottom. It takes more than one electron at once (negative U), and there the charge 0 lies 1.40 eV higher.", "Counting from the valence-band top, the study from r²SCAN's energies, in HSE06's gap of 6.0 eV, has (+1/−1) at 3.54 eV. That puts (+1/−1) 2.41 eV below HSE06's conduction-band bottom.", "At a charge of +1, it has 1 O at 0.98 Å. At a charge of −1, it has 1 Sc at 2.15 Å, 3 Lu at 2.28 Å and 6 O at 2.41 to 2.53 Å."]}, "run_times": {"this_property": ["Our DFT code, r²SCAN DFPT permittivity and Born charges with their ground state (20 atoms, 54 k-points, further k-points of its own for the field's response): 14 s on 16 vCPUs (AMD EPYC).", "Our DFT code, RPA@r²SCAN dielectric matrix at one q-point with its ground state (20 atoms, 4 k-points, 1,115 empty bands, 150 eV screening cutoff): 56 s on 16 vCPUs (Intel Xeon).", "Our DFT code, DD-RSH-CAM single point (20 atoms, 3×3×3 k-mesh): 51 s on 16 vCPUs (AMD EPYC).", "Our DFT code, r²SCAN single point (20 atoms, 54 k-points): 12 s on 4 vCPUs (AMD EPYC).", "Our DFT code, HSE06 single point (20 atoms, 3×3×3 k-mesh): 44 s on 16 vCPUs (AMD EPYC).", "Our DFT code, r²SCAN single point with band energies (20 atoms, 81 k-points, bands at 4 k-points): 15 s on 4 vCPUs (AMD EPYC).", "Our DFT code, r²SCAN DFPT Γ-point phonons, permittivity and Born charges with their ground state (20 atoms, 54 k-points, further k-points of its own for the field's response): 61 s on 16 vCPUs (AMD EPYC).", "pydefect, finite-size charge corrections, 14 runs: 2 to 3 s each on 4 vCPUs, summing to 30 s.", "Its runs, timed or not, include those on the perfect crystal, and the semilocal search for the defect's structures."]}}